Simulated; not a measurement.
{"formula": "Fe", "space_group": "Pm-3n", "property": "relaxed structure and formation energy", "method": {"name": "r²SCAN", "program": "dft", "known_error": "On elements in our tests, it missed measured volumes by 1.5% on average. Its competing phases and elements may have used one too. Put on one zero, their energies agreed within 0.13 meV per atom in nine of ten, but about one magnetic run in fifty ended in another state."}, "notes": ["A learned potential took the relaxation's first steps, and DFT finished it. No distortion of lower symmetry was looked for, except any that an order of spins or orbitals brings, so the crystal may be unstable against one.", "The hull is built from a list of measured and predicted phases of these elements, in the same method. Most of those were relaxed by a learned potential and then loosely by DFT, which in a few left the potential's cell as it was.", "In our tests the cohesive energies of 22 transition metals missed by 0.4 eV per atom on average, and a compound carries its elements' errors in proportion.", "The states at the Fermi level are averaged over about 0.1 eV.", "A label such as Fe1 counts that element's sites, in the structure's order.", "r²SCAN can give a metal moments that are too large, or that the real one lacks, and can choose the wrong order."], "values": {"formation_energy_eV_per_atom": 0.081, "energy_above_hull_meV_per_atom": 81, "cohesive_energy_eV_per_atom": 4.58, "band_gap_eV": 0.0, "states_at_fermi_level_per_eV_per_atom": 0.85, "unenhanced_sommerfeld_coefficient_mJ_per_K2_per_mol_of_atoms": 2.0, "density_g_per_cm3": 7.72, "volume_Å3_per_atom": 12.01, "magnetic_order": "ferromagnetic", "kind_of_order_is_decided_in_this_method": true, "net_moment_μB_per_formula_unit": 2.69, "dimensions_of_bonding": 3, "is_polar": false, "nearest_neighbours_Å": {"Fe–Fe": 2.29}, "neighbours": {"Fe1": "12 Fe at 2.56 Å [icosahedron]", "Fe2": "14 Fe (2 at 2.29, 4 at 2.56 and 8 at 2.80 Å)"}}, "measured": ["Measured on Fe (α, Im-3m): Sommerfeld coefficient 4.98 mJ/(K²·mol of atoms) (low-temperature specific heat).", "Measured on Fe (Im-3m): Sommerfeld coefficient 4.98 mJ/(K²·mol of atoms) (low temperature, low-temperature heat capacity).", "Measured on Fe (bcc, Im-3m): Sommerfeld coefficient 5 mJ/(K²·mol of atoms).", "Measured on Fe (Im-3m): band gap 0 eV (a metal, no gap).", "Measured on Fe (phase not stated): band gap 0 eV (a metal, no gap).", "Measured on Fe (Im-3m): cohesive energy 415.5 kJ/mol.", "Measured on Fe (bcc, Im-3m): cohesive energy 99.5 kcal/mol (heat of sublimation).", "Measured on Fe (Im-3m): cohesive energy 99.3 kcal/mol (298 K).", "Measured on Fe (α, Im-3m): density 7.87 g/cm³.", "Measured on Fe (Im-3m): density 7.874 g/cm³ (at STP).", "Measured on Fe (phase not stated): density 7900 kg/m³, or 7.9 g/cm³ (100 K).", "Measured on Fe (Im-3m): saturation moment per atom 2.22 μB (ground state).", "Measured on Fe (phase not stated): saturation moment per atom 2.2 μB (300 K, bulk value).", "Measured on Fe (Im-3m): saturation moment per atom 2.22 μB (bulk).", "Measured on Fe (Im-3m): volume 11.84 Å³/atom (diffraction).", "Measured on Fe (Im-3m): volume 11.78 Å³/atom (298 K, diffraction).", "Measured on Fe (Im-3m): volume 11.76 Å³/atom (298 K, diffraction)."], "structure": {"cell": {"a": 4.58}, "sites": [["Fe", "2a", 0, 0, 0], ["Fe", "6c", 0.25, 0, 0.5]], "relaxed_in": "r²SCAN", "before_relaxation": {"source": "a calculated one from the Alexandria database", "space_group": "Pm-3n", "cell": {"a": 4.525}, "sites": [["Fe", "2a", 0, 0, 0], ["Fe", "6c", 0.25, 0, 0.5]]}}, "notes_on_the_results": {"notes": ["The formation energy is relative to ferromagnetic bcc Fe.", "Another structure of this formula, a measured one (COD 9006587) in space group Im-3m, lies 81 meV per atom below the crystal. That structure has a formation energy of 0.000 eV per atom and 11.8 Å³ per atom, and is listed with 1 atom in its primitive cell. On its own mesh of k-points, that structure's gap is zero in r²SCAN."]}, "run_times": {"relaxation_and_ground_state": ["The learned potential PET-OMat, first guess at the structure, which DFT may not use (8 atoms): 9 s on 4 vCPUs (AMD EPYC).", "r²SCAN single point, 11 runs (8 atoms): from 6 s (500 k-points, light settings) to 27 s (500 k-points, spin-polarised, light settings) on 4 vCPUs (AMD EPYC), summing to 2.9 min.", "r²SCAN single point (16 atoms, 6×6×6 k-mesh, spin-polarised, light settings): 12 s on 16 vCPUs (AMD EPYC).", "r²SCAN relaxation (8 atoms, 500 k-points, spin-polarised, 6 steps): 17 s on 4 vCPUs (AMD EPYC).", "r²SCAN relaxation, 2 runs (8 atoms, 500 k-points, spin-polarised): 10 s (5 steps) and 14 s (6 steps) on 16 vCPUs (AMD EPYC).", "r²SCAN single point with band energies, 2 runs (8 atoms, 11×11×11 k-mesh, bands at 91 k-points, spin-polarised): 11 to 14 s each on 16 vCPUs (AMD EPYC).", "Together these used 30 vCPU-minutes."]}}